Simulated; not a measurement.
{"formula": "Cd2SnO4", "space_group": "Pbam", "property": "refractive index and optical absorption", "method": {"name": "r²SCAN by independent particles, moved to HSE06's gap, without excitons, local fields, phonons or spin–orbit coupling", "program": "dft", "known_error": "In our tests on 54 crystals with direct gaps over 1.2 eV, it missed the refractive index measured below the gap by 3% on average, while Abbe numbers were about a quarter too high, and absorption near the edge was often only half the measured."}, "notes": ["The onsets share the error of HSE06's gap. In our tests on 31 oxides and halides of Zn, Cd, Ga, In, Ge, Sn or Sb, HSE06's gap was nearly always narrower than the measured one, by 0.55 eV on average.", "The remaining notes are on the crystal's structure and ground state.", "The gap of an oxide of Zn, Cd, In or tetravalent Sn in r²SCAN is often half the real one."], "values": {"refractive_index_at_long_wavelengths": 2.07, "electronic_permittivity": 4.3, "refractive_index_at_589_nm": 2.16, "refractive_index_at_589_nm_by_polarisation": {"along a": 2.15, "along b": 2.16, "along c": 2.17}, "birefringence_at_long_wavelengths": 0.016, "birefringence_at_589_nm": 0.011, "abbe_number": null, "onset_of_direct_absorption_at_1_per_μm_eV": 2.79, "onset_above_band_gap_eV": 0.74, "onset_of_direct_absorption_at_10_per_μm_eV": 3.55, "direct_absorption_at_589_nm_per_μm": 0, "efficiency_of_an_ideal_solar_cell_0.5_μm_thick_by_direct_absorption_percent": 6.3}, "structure": {"cell": {"a": 5.586, "b": 9.935, "c": 3.2}, "sites": [["Cd", "4g", 0.06, 0.3233, 0], ["Sn", "2b", 0, 0, 0.5], ["O", "4g", 0.2343, 0.0408, 0], ["O", "4h", 0.1361, 0.8082, 0.5]], "relaxed_in": "r²SCAN", "starting_structure": "a measured one from the Crystallography Open Database"}, "ground_state": {"method": "r²SCAN", "program": "dft", "energy_above_hull_meV_per_atom": 0, "magnetic_order": "none"}, "notes_on_the_results": {"notes": ["Every transition is moved up by 0.94 eV, which makes the least direct gap 2.09 eV, as in HSE06. The band gap in HSE06 is 2.05 eV, and without phonons nothing is absorbed between the two.", "The transition across r²SCAN's least direct gap, at Γ, is forbidden or nearly so: its Kane energy 2|p|²/m is under 0.01 eV. The first transition at that point whose mean Kane energy is 1 eV or more lies 0.66 eV higher.", "Direct absorption that is under 1 per μm, but can still matter in a thick piece, begins at the least direct gap of 2.09 eV.", "Some polarisation reaches 1 per μm at 2.75 eV, and at 3.13 eV all of them do, a spread of 0.38 eV. By axis, it is first reached at 3.13 eV along a, 2.75 eV along b and 2.84 eV along c.", "The mean index rises by 0.0905 from 656 to 486 nm, for an Abbe number of 12.8, which doesn't count, since the crystal absorbs at or near those wavelengths.", "Sunlight (AM1.5G) offers 13.4 mA/cm² above the band gap of 2.05 eV, of which a film 500 nm thick on a mirror, with no reflection at its front, absorbs 4.0. With only the radiative loss of a perfect absorber with that gap, a film's efficiency would be 6.3%."]}, "run_times": {"this_property": ["HSE06 single point with band energies (14 atoms, 135 k-points, bands at 7 k-points): 43 s on 16 vCPUs (Intel Xeon).", "r²SCAN single point with independent-particle optics, 2 runs (14 atoms, 135 k-points): 15 s (1 k-point for the optics, 19 empty bands) and 5.1 min (40 empty bands) on 4 vCPUs (AMD EPYC).", "Together these used 33 vCPU-minutes."]}}